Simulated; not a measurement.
{"formula": "Zr2Ru6B", "space_group": "Fm-3m", "property": "electric field gradients and quadrupole couplings", "method": {"name": "r²SCAN", "program": "dft", "known_error": "In our tests on 74 crystals, 83 quadrupole couplings of various elements lay typically 10% from the measured ones, and within 25% four times in five, though small ones can be far off."}, "notes": ["The gradients are for atoms at rest. Vzz is the tensor's principal value of largest size. A coupling is the size of eQVzz/h, for the isotope's tabulated quadrupole moment Q (Stone, IAEA, INDC(NDS)-0833, 2021)."], "values": {"sites": {"Zr": {"Vzz_1e21_V_per_m2": 0.0}, "Ru": {"Vzz_1e21_V_per_m2": -7.24, "asymmetry": 0.0, "Vzz_axis": "along ⟨100⟩ (towards a neighbouring B)", "isotope": "101Ru", "quadrupole_coupling_size_MHz": 80.5, "highest_NQR_line_MHz": 24.1}, "B": {"Vzz_1e21_V_per_m2": 0.0}}}, "structure": {"cell": {"a": 8.024}, "sites": [["Zr", "8c", 0.25, 0.25, 0.25], ["Ru", "24e", 0.2615, 0, 0], ["B", "4a", 0, 0, 0]], "relaxed_in": "r²SCAN", "starting_structure": "a calculated one from the Alexandria database"}, "ground_state": {"method": "r²SCAN", "program": "dft", "energy_above_hull_meV_per_atom": 66, "magnetic_order": "none"}, "notes_on_the_results": {"notes": ["Among the atoms of Ru, Vzz lies along 3 different directions.", "By Löwdin's projections, Ru's d orbitals hold 7.29 electrons, and dxy + dx²−y² − (dxz + dyz)/2 − dz² is +0.14, with z along the axis of Vzz. These counts move charge from anions to cations, so they compare only between sites with like neighbours, and to about 0.03 electron. A positive imbalance makes Vzz more positive, but uneven p orbitals, which aren't counted, often outweigh it."]}, "run_times": {"this_property": ["r²SCAN single point with electric field gradients, 2 runs (9 atoms): 11 s (11×11×11 k-mesh) and 19 s (15×15×15 k-mesh) on 4 vCPUs (AMD EPYC).", "r²SCAN single point (9 atoms, 9×9×9 k-mesh): 10 s on 4 vCPUs (AMD EPYC).", "Together these used 2.7 vCPU-minutes."]}}